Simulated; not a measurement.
{"formula": "U3Pd3Sb4", "space_group": "I-43d", "property": "electric field gradients and quadrupole couplings", "method": {"name": "r²SCAN", "program": "dft", "known_error": "In our tests on 74 crystals, none a known magnet or with a U, 83 quadrupole couplings lay typically 10% from the measured ones, but small ones can be far off, and in four salts with nearly degenerate d orbitals Fe's Mössbauer splittings were mostly 1.6 to 3 times too large."}, "notes": ["The gradients are for atoms at rest. Vzz is the tensor's principal value of largest size. A coupling is the size of eQVzz/h, for the isotope's tabulated quadrupole moment Q (Stone, IAEA, INDC(NDS)-0833, 2021).", "Spin–orbit coupling is left out, which can move the gradients at and beside U and Sb. In our tests it moved some heavy elements' by next to nothing, and Bi's in Bi₂Se₃ by over half.", "The remaining notes are on the crystal's structure and ground state.", "A partly filled 5f shell has several states in r²SCAN, and a calculation can end in one that is up to 0.1 eV per atom above the lowest, with another gap and another ranking of the magnetic orders.", "The ground state's moments on uranium are the spins alone, without the orbital moments that spin–orbit coupling brings. The real moments on uranium, and their order, may be quite different, or they may vanish.", "The ground state's band edges weren't searched for again with spin–orbit coupling, so its gap with that may be too wide. The ground state's two gaps alone don't show whether spin–orbit coupling has inverted the bands.", "r²SCAN can choose the wrong magnetic order, or give one to a crystal that really has none."], "caution": "The crystal's structure or ground state is in some doubt; see the notes after the results.", "values": {"sites": {"U": {"Vzz_1e21_V_per_m2": null}, "Pd": {"Vzz_1e21_V_per_m2": null}, "Sb": {"Vzz_1e21_V_per_m2": -14.3, "asymmetry": 0.15, "Vzz_axis": "along ⟨111⟩", "isotope": "121Sb", "quadrupole_coupling_size_MHz": 188, "highest_NQR_line_MHz": 56.1}}}, "structure": {"cell": {"a": 9.782}, "sites": [["U", "12a", 0.375, 0, 0.25], ["Pd", "12b", 0.875, 0, 0.25], ["Sb", "16c", 0.0845, 0.0845, 0.0845]], "relaxed_in": "r²SCAN", "starting_structure": "a calculated one from the Materials Project"}, "ground_state": {"method": "r²SCAN", "program": "dft", "energy_above_hull_meV_per_atom": 0, "magnetic_order": "antiferromagnetic"}, "notes_on_the_results": {"notes": ["In 10²¹ V/m², Vzz comes out as −10.1 (asymmetry 0.51) at U. That isn't given as a value, since the f shell may be partly filled, and this calculation can't be relied on for which of its orbitals are filled.", "In 10²¹ V/m², Vzz comes out as −1.83 (asymmetry 0.59) at Pd. That isn't given as a value, since it's what is left of large parts that cancel, on which our codes have disagreed.", "Among the atoms of Sb, Vzz lies along 8 different directions.", "The gradients are those of the magnetic state, whose order, uneven filling of the orbitals or slight distortion can give a site a gradient or an asymmetry that the structure's symmetry forbids. Where it makes a site's atoms differ, the largest is given. Vzz runs from −14.3 to −9.8 at Sb, from −10.1 to −7.8 at U and from −1.83 to −1.68 at Pd. An NQR line leaves out the hyperfine field of that order, which would split it.", "The remaining notes are on the crystal's structure and ground state.", "In its magnetic order, a distortion shifts atoms by up to 0.04 Å, which is averaged out in the structure that is given.", "Without spin–orbit coupling, a narrow gap in r²SCAN of a compound of Sb, Te, Hg or Tl can be too wide as well as too narrow."]}, "run_times": {"this_property": ["r²SCAN single point with electric field gradients, with its SCF unconverged (40 atoms, 108 k-points, spin-polarised): 59 min on 16 vCPUs (AMD EPYC).", "r²SCAN single point with electric field gradients (40 atoms, 108 k-points, spin-polarised): 54 min on 32 vCPUs (Intel Xeon).", "r²SCAN single point, with its SCF unconverged (40 atoms, 108 k-points, spin-polarised): 48 min on 16 vCPUs (AMD EPYC).", "r²SCAN single point (40 atoms, 108 k-points, spin-polarised): 3.6 h on 32 vCPUs (Intel Xeon).", "Together these used 173 vCPU-hours."]}}